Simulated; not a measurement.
{"formula": "Ca11(CN2)2N6", "space_group": "P4_2/mnm", "property": "refractive index and optical absorption", "method": {"name": "r²SCAN by independent particles, moved to HSE06's gap, without excitons, local fields, phonons or spin–orbit coupling", "program": "dft", "known_error": "In our tests on 54 crystals with direct gaps over 1.2 eV, it missed the refractive index measured below the gap by 3% on average, while Abbe numbers were about a quarter too high, and absorption near the edge was often only half the measured."}, "notes": ["Local fields, which are strong in a molecule or a molecular ion, would lower the index most along its bonds, and can halve the birefringence.", "The onsets share the error of HSE06's gap. In our tests on 150 semiconductors to which it gave 1 to 4 eV, HSE06 missed the measured gap by 0.3 eV on average, and was up to about 1 eV too narrow in ionic ones.", "The remaining notes are on the crystal's structure and ground state.", "The gap in r²SCAN is typically 20 to 30% too narrow, by our tests."], "caution": "Some of these results are doubtful; see the notes after them.", "values": {"refractive_index_at_long_wavelengths": 2.23, "electronic_permittivity": 4.96, "refractive_index_at_589_nm": 2.45, "refractive_index_at_589_nm_by_polarisation": {"across c": 2.55, "along c": 2.26}, "birefringence_at_long_wavelengths": 0.168, "birefringence_at_589_nm": 0.288, "abbe_number": null, "onset_of_direct_absorption_at_1_per_μm_eV": 2.29, "onset_above_band_gap_eV": 0.66, "onset_of_direct_absorption_at_10_per_μm_eV": 3.1, "direct_absorption_at_589_nm_per_μm": 0.18, "efficiency_of_an_ideal_solar_cell_0.5_μm_thick_by_direct_absorption_percent": 13.7}, "structure": {"cell": {"a": 14.449, "c": 3.594}, "sites": [["Ca", "2a", 0, 0, 0], ["Ca", "4f", 0.1671, 0.1671, 0], ["Ca", "8i", 0.1188, 0.6072, 0], ["Ca", "8i", 0.2953, 0.4801, 0], ["C", "4g", 0.1838, 0.8162, 0], ["N", "4g", 0.1234, 0.8766, 0], ["N", "4g", 0.2438, 0.7562, 0], ["N", "4g", 0.4103, 0.5897, 0], ["N", "8i", 0.0283, 0.3109, 0]], "relaxed_in": "r²SCAN", "starting_structure": "a calculated one from the Materials Project"}, "ground_state": {"method": "r²SCAN", "program": "dft", "energy_above_hull_meV_per_atom": 3, "magnetic_order": "none"}, "notes_on_the_results": {"notes": ["Every transition is moved up by 0.50 eV, which makes the least direct gap 1.63 eV, as in HSE06. That is also its band gap.", "The transition across r²SCAN's least direct gap, at Γ, is forbidden or nearly so: its Kane energy 2|p|²/m is under 0.01 eV. The first transition at that point whose mean Kane energy is 1 eV or more lies 0.65 eV higher.", "Direct absorption that is under 1 per μm, but can still matter in a thick piece, begins at the least direct gap of 1.63 eV.", "Some polarisation reaches 1 per μm at 2.28 eV, and at 2.44 eV all of them do, a spread of 0.16 eV. By axis, it is first reached at 2.28 eV across c and 2.44 eV along c.", "Up to 9 eV, the mean ε₂, smoothed, has peaks of 4.7 at 4.6 eV, 5.1 at 6.5 eV and 4.3 at 7.7 eV.", "Light of 589 nm lies above the direct gap, so the index there is the real part of a complex one, which we haven't tested and which can change fast with the wavelength. The mean index rises by 0.2522 from 656 to 486 nm, for an Abbe number of 5.8, which doesn't count, since the crystal absorbs at or near those wavelengths.", "Sunlight (AM1.5G) offers 24.5 mA/cm² above the band gap of 1.63 eV, of which a film 500 nm thick on a mirror, with no reflection at its front, absorbs 11.3. With only the radiative loss of a perfect absorber with that gap, a film's efficiency would be 13.7%."]}, "run_times": {"this_property": ["HSE06 single point with band energies (46 atoms, 12 k-points, bands at 3 k-points): 52 s on 32 vCPUs (AMD EPYC).", "r²SCAN single point with independent-particle optics (46 atoms, 20 k-points, 262 empty bands): 10 min on 16 vCPUs (AMD EPYC).", "r²SCAN single point with independent-particle optics (46 atoms, 20 k-points, 1 k-point for the optics, 171 empty bands): 78 s on 4 vCPUs (AMD EPYC).", "Together these used 3.3 vCPU-hours."]}}